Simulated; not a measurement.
{"formula": "Ce6IrBr10", "space_group": "P-1", "property": "electric field gradients and quadrupole couplings", "method": {"name": "r²SCAN+U (U = 1 eV on Ce)", "program": "dft", "known_error": "These runs use the DFT code's usual PAW data, as the ground state did."}, "notes": ["The gradients are for atoms at rest. Vzz is the tensor's principal value of largest size. A coupling is the size of eQVzz/h, for the isotope's tabulated quadrupole moment Q (Stone, IAEA, INDC(NDS)-0833, 2021). A site's number counts its element's sites in the structure's order.", "Spin–orbit coupling is left out, which can move the gradients at and beside Ce and Ir. In our tests it moved some heavy elements' by next to nothing, and Bi's in Bi₂Se₃ by over half.", "The gradients are those of the magnetic state, whose order, uneven filling of the orbitals or slight distortion can give a site a gradient or an asymmetry that the structure's symmetry forbids. Where it makes a site's atoms differ, the largest is given. An NQR line leaves out the hyperfine field of that order, which would split it.", "The remaining notes are on the crystal's structure and ground state.", "In our tests on UO₂, CeO₂ and CeF₃, the gap in r²SCAN+U was about 1 to 3 eV too narrow (against the measured gaps in Chen and Kaltsoyannis, J. Phys. Chem. C 126, 11426, 2022; Lukens et al., Chemical Science, 2023; and Itoh et al., Journal of Luminescence, 2009).", "r²SCAN+U can choose the wrong magnetic order, or give one to a crystal that really has none."], "caution": "Some of these results are doubtful; see the notes after them.", "values": {"sites": {"Ce1": {"Vzz_1e21_V_per_m2": null}, "Ce2": {"Vzz_1e21_V_per_m2": null}, "Ce3": {"Vzz_1e21_V_per_m2": null}, "Ir": {"Vzz_1e21_V_per_m2": 64.3, "asymmetry": 0.07, "Vzz_axis": "towards a neighbouring Ce", "isotope": "191Ir", "quadrupole_coupling_size_MHz": 1269, "highest_NQR_line_MHz": 635}, "Br1": {"Vzz_1e21_V_per_m2": -8.69, "asymmetry": 0.97, "isotope": "79Br", "quadrupole_coupling_size_MHz": 64.9, "highest_NQR_line_MHz": 37.2}, "Br2": {"Vzz_1e21_V_per_m2": 2.51, "asymmetry": 0.44, "isotope": "79Br", "quadrupole_coupling_size_MHz": 18.8, "highest_NQR_line_MHz": 9.68}, "Br3": {"Vzz_1e21_V_per_m2": -8.75, "asymmetry": 0.87, "isotope": "79Br", "quadrupole_coupling_size_MHz": 65.3, "highest_NQR_line_MHz": 36.5}, "Br4": {"Vzz_1e21_V_per_m2": -4.65, "asymmetry": 0.26, "isotope": "79Br", "quadrupole_coupling_size_MHz": 34.7, "highest_NQR_line_MHz": 17.6}, "Br5": {"Vzz_1e21_V_per_m2": 4.92, "asymmetry": 0.78, "isotope": "79Br", "quadrupole_coupling_size_MHz": 36.7, "highest_NQR_line_MHz": 20.1}}}, "structure": {"cell": {"a": 7.739, "b": 9.447, "c": 9.681, "alpha": 110.37, "beta": 106.95, "gamma": 97.23}, "sites": [["Ce", "2i", 0.0228, 0.8906, 0.6873], ["Ce", "2i", 0.125, 0.761, 0.0465], ["Ce", "2i", 0.377, 0.1999, 0.149], ["Ir", "1a", 0, 0, 0], ["Br", "2i", 0.0899, 0.8337, 0.3677], ["Br", "2i", 0.1932, 0.6344, 0.7351], ["Br", "2i", 0.2558, 0.4648, 0.0829], ["Br", "2i", 0.3712, 0.2858, 0.4694], ["Br", "2i", 0.4494, 0.0759, 0.8263]], "relaxed_in": "r²SCAN+U (U = 1 eV on Ce)", "starting_structure": "a guess, made by putting other elements into another crystal's structure, and relaxing or resizing it with learned potentials"}, "ground_state": {"method": "r²SCAN+U", "program": "dft", "energy_above_hull_meV_per_atom": 0, "magnetic_order": "antiferromagnetic", "kind_of_order_is_decided_in_this_method": false}, "notes_on_the_results": {"notes": ["In 10²¹ V/m², Vzz comes out as −7.93 (asymmetry 0.49) at Ce1, +3.26 (asymmetry 0.72) at Ce2 and −10.4 (asymmetry 0.54) at Ce3. That isn't given as a value, since the f shell may be partly filled, and this calculation can't be relied on for which of its orbitals are filled.", "By Löwdin's projections in the DFT code, Ir's d orbitals hold 7.80 electrons, and dxy + dx²−y² − (dxz + dyz)/2 − dz² is +0.05, with z along the axis of Vzz. These counts move charge from anions to cations, so they compare only between sites with like neighbours, and to about 0.03 electron. A positive imbalance makes Vzz more positive, but uneven p orbitals, which aren't counted, often outweigh it.", "The gradient at Ir is less sure than the known error says.", "Where the asymmetry is near 1, Vzz's sign and axis say little.", "The remaining notes are on the crystal's structure and ground state.", "The magnetic order is undecided, since the lowest states are too close to rank with confidence.", "The electrons with a U may settle in several states, and this is the lowest that a search found in this cell.", "The ground state's band edges weren't searched for again with spin–orbit coupling, so its gap with that may be too wide."]}, "run_times": {"this_property": ["r²SCAN+U single point with electric field gradients (34 atoms, 40 k-points, spin-polarised): 8.6 min on 16 vCPUs (Intel Xeon).", "r²SCAN+U single point, with its SCF unconverged (34 atoms, 40 k-points, spin-polarised): 29 min on 16 vCPUs (Intel Xeon).", "r²SCAN+U single point (34 atoms, 40 k-points, spin-polarised): 56 min on 32 vCPUs (Intel Xeon).", "Together these used 40 vCPU-hours."]}}